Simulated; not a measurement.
{"formula": "GdAl3", "space_group": "R-3m", "property": "surface energy and work function", "of": {"face": "(1 0 -1 1)", "terminations": ["Gd, with Al at 0.26 Å beneath it as cut", "GdAl, with Gd at 1.13 Å beneath it as cut"]}, "method": {"name": "r²SCAN on a slab", "program": "dft", "known_error": "In our r²SCAN tests on four faces of Fe and Ni, work functions were 0.25 to 1.0 eV too low, and Fe's mean surface energy matched measurement; other magnets' are untested."}, "notes": ["The slab was started in the crystal's magnetic order, and no other was tried at the face.", "The surface stress is rough: in our test on one face of a metal, it went from 0.8 to 1.9 N/m with the mesh and the thickness.", "The moments are sizes, for each element's outermost atoms, however deep those lie. Each is within a sphere whose radius is about 0.4 of its atom's shortest bond, so a change in that bond at the face changes the value by that alone.", "The cut breaks 26.6 Gd–Al (3.03 to 3.12 Å) and 8.9 Al–Al (2.87 to 3.11 Å) bonds per nm², for the two new faces together.", "The slab's two sides differ, so its energy and stress are their means, and any pair of numbers is in the order of the terminations.", "The slab is bare and stoichiometric. A learned potential (PET-OMat, with Tb for Gd) chose its cut and starting positions, from which r²SCAN relaxed it, with its middle held. A reconstruction may have been missed, and no other thickness was tried.", "The remaining notes are on the crystal's structure and ground state.", "r²SCAN can choose the wrong magnetic order in a metal."], "caution": "The crystal's structure or ground state is in some doubt; see the notes after the results.", "structure": {"cell": {"a": 6.22, "c": 21.08}, "sites": [["Gd", "3a", 0, 0, 0], ["Gd", "6c", 0, 0, 0.2173], ["Al", "9e", 0.5, 0, 0], ["Al", "18h", 0.1451, 0.8549, 0.5566]], "relaxed_in": "r²SCAN", "starting_structure": "a calculated one from the Open Quantum Materials Database", "slab": {"atoms": 24, "thickness_A": 10.4, "surface_cell": {"a": 6.22, "b": 7.89, "gamma": 66.8}}}, "values": {"mean_surface_energy_J_per_m2": 1.28, "work_function_eV": [3.57, 3.14], "mean_tensile_surface_stress_averaged_over_directions_N_per_m": 0.9, "outer_atoms_move_out_from_slab_middle_A": [{"Gd": 0.02}, {"Gd": -0.07, "Al": -0.33}], "moment_within_spheres_of_topmost_atoms_μB": [{"Gd": 7.18}, {"Gd": 7.23}], "their_moment_within_spheres_in_the_crystal_μB": [{"Gd": 7.14}, {"Gd": 7.17}]}, "ground_state": {"method": "r²SCAN", "program": "dft", "energy_above_hull_meV_per_atom": 11, "magnetic_order": "antiferromagnetic"}, "notes_on_the_results": {"notes": ["Another cut of this face gives 1.26 J/m².", "The remaining notes are on the crystal's structure and ground state.", "The crystal lies 11 meV per atom above another structure of this formula, one from the Materials Project in space group P6_3/mmc."]}, "run_times": {"this_property": ["The learned potential PET-OMat, first guess at the structure, which DFT may not use (24 atoms): 7 s on 4 vCPUs (AMD EPYC).", "The learned potential PET-OMat, screening and relaxations of candidate slabs, 4 runs: from 66 s (at most 96 atoms, 1 face) to 3.4 min (at most 96 atoms, 9 faces) on 16 vCPUs (AMD EPYC), summing to 7.9 min.", "r²SCAN relaxation in a fixed cell, 4 runs (spin-polarised, cell with vacuum): from 50 s (24 atoms, 36 k-points, 4 steps) to 2.7 min (72 atoms, 15 k-points, 5 steps) on 16 vCPUs (AMD EPYC), summing to 6.6 min.", "r²SCAN single point, 8 runs (spin-polarised): from 58 s (24 atoms, 567 k-points) to 3.9 min (72 atoms, 35 k-points, cell with vacuum) on 16 vCPUs (AMD EPYC), summing to 14 min.", "Together these used 7.7 vCPU-hours.", "These runs were for 4 cuts of its faces together."]}}